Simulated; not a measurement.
{"formula": "SrLaSn6", "space_group": "P4/mmm", "property": "relaxed structure and formation energy", "method": {"name": "r²SCAN", "program": "dft", "known_error": "On alloys and other crystals with few anions or none in our tests, it missed measured formation enthalpies by 0.05 eV per atom and volumes by 1.5% on average. Its competing phases and elements may have used any of our builds. Put on one zero, their energies agreed within 0.13 meV per atom in nine of ten, but about one magnetic run in fifty ended in another state."}, "notes": ["A learned potential took the relaxation's first steps, and DFT finished it. No distortion of lower symmetry was looked for, except any that an order of spins or orbitals brings, so the crystal may be unstable against one.", "The values with spin–orbit coupling rest on a further run, with no atom moved. All the others leave it out.", "The hull is built from a list of measured and predicted phases of these elements, in the same method. Most of those were relaxed by a learned potential and then loosely by DFT, which in a few left the potential's cell as it was.", "The states at the Fermi level are averaged over about 0.1 eV.", "A label such as Sn1 counts that element's sites, in the structure's order.", "Our list of phases has no other structure of this formula, so none was compared.", "r²SCAN puts grey tin, the reference for Sn, about 0.1 eV per atom too far below white tin, the metal (against the real difference in Mehl et al., arXiv:2010.07168). So a metal's formation energy can be about 0.1 eV too high for each Sn atom, as our fit to measured intermetallics also finds, with a wide scatter. That changes its energy above the hull only where elemental Sn is a competing phase."], "structure": {"cell": {"a": 4.804, "c": 9.7}, "sites": [["Sr", "1a", 0, 0, 0], ["La", "1b", 0, 0, 0.5], ["Sn", "1c", 0.5, 0.5, 0], ["Sn", "1d", 0.5, 0.5, 0.5], ["Sn", "4i", 0, 0.5, 0.2507]], "relaxed_in": "r²SCAN", "before_relaxation": {"source": "a calculated one from the Alexandria database", "space_group": "P4/mmm", "cell": {"a": 4.814, "c": 9.764}, "sites": [["Sr", "1a", 0, 0, 0], ["La", "1b", 0, 0, 0.5], ["Sn", "1c", 0.5, 0.5, 0], ["Sn", "1d", 0.5, 0.5, 0.5], ["Sn", "4i", 0, 0.5, 0.2512]]}}, "values": {"formation_energy_eV_per_atom": -0.468, "energy_above_hull_meV_per_atom": 39, "cohesive_energy_eV_per_atom": 3.63, "band_gap_eV": 0.0, "states_at_fermi_level_per_eV_per_atom": 0.49, "unenhanced_sommerfeld_coefficient_mJ_per_K2_per_mol_of_atoms": 1.15, "density_g_per_cm3": 6.96, "volume_Å3_per_atom": 27.98, "magnetic_order": "none", "formation_energy_with_spin_orbit_eV_per_atom": -0.468, "band_gap_with_spin_orbit_eV": 0.0, "states_at_fermi_level_with_spin_orbit_per_eV_per_atom": 0.52, "dimensions_of_bonding": 3, "is_polar": false, "nearest_neighbours_Å": {"La–Sn": 3.4, "Sn–Sn": 3.4, "Sr–Sn": 3.4}, "neighbours": {"Sr": "12 Sn (4 at 3.40 and 8 at 3.42 Å) [cuboctahedron]", "La": "12 Sn (4 at 3.40 and 8 at 3.41 Å) [cuboctahedron]", "Sn1": "4 Sr at 3.40 Å and 8 Sn at 3.42 Å [cuboctahedron]", "Sn2": "4 La at 3.40 Å and 8 Sn at 3.41 Å [cuboctahedron]", "Sn3": "8 Sn (4 at 3.40, 2 at 3.41 and 2 at 3.42 Å), 2 La at 3.41 Å and 2 Sr at 3.42 Å"}, "lowest_mixture_of_other_formulas": [{"formula": "La2Sn5", "space_group": "Cmmm", "share_of_atoms": 0.438, "formation_energy_eV_per_atom": -0.641, "structure_is_from": "the Materials Project"}, {"formula": "SrSn2", "space_group": "P6_3mc", "share_of_atoms": 0.375, "formation_energy_eV_per_atom": -0.604, "structure_is_by_analogy": true}, {"formula": "Sn", "share_of_atoms": 0.188}], "energy_above_that_mixture_meV_per_atom": 39}, "notes_on_the_results": {"notes": ["The formation energy is relative to fcc Sr (ferromagnetic in r²SCAN, unlike the real metal; the moments lower that metal by about 8 meV per Sr atom), double hcp La and grey Sn.", "The relaxed crystal is itself among the listed phases, one from Alexandria.", "No moments survive from a start with parallel spins."]}, "run_times": {"relaxation_and_ground_state": ["The learned potential PET-MAD, first guess at the structure, which DFT may not use (8 atoms): 12 s on 4 vCPUs (Intel Xeon).", "r²SCAN single point, 4 runs (8 atoms): from 10 s (150 k-points, light settings) to 18 s (384 k-points) on 4 vCPUs (AMD EPYC), summing to 55 s.", "r²SCAN relaxation (8 atoms, 192 k-points, 4 steps): 21 s on 4 vCPUs (AMD EPYC).", "r²SCAN relaxation (8 atoms, 384 k-points, 4 steps): 10 s on 16 vCPUs (AMD EPYC).", "r²SCAN single point with band energies (8 atoms, 192 k-points, bands at 121 k-points): 9 s on 16 vCPUs (AMD EPYC).", "r²SCAN single point with density of states (8 atoms, 72 k-points, 576-point k-mesh for the density of states): 14 s on 4 vCPUs (AMD EPYC).", "r²SCAN+SOC single point with density of states (8 atoms, 72 k-points, 576-point k-mesh for the density of states): 18 s on 16 vCPUs (AMD EPYC).", "Together these used 17 vCPU-minutes."]}}